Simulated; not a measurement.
{"formula": "Na3Pb2TcO6", "space_group": "C2/m", "property": "relaxed structure and formation energy", "method": {"name": "r²SCAN", "program": "dft", "known_error": "On oxides and halides in our tests, it missed measured formation enthalpies by 0.07 eV per atom and volumes by 1% on average. Its competing phases and elements may have used any of our builds. Put on one zero, their energies agreed within 0.13 meV per atom in nine of ten, but about one magnetic run in fifty ended in another state."}, "notes": ["A learned potential took the relaxation's first steps, and DFT finished it. No distortion of lower symmetry was looked for, except any that an order of spins or orbitals brings, so the crystal may be unstable against one.", "The values with spin–orbit coupling rest on a further run, with no atom moved and the spins started along c. All the others leave it out. In our tests on four compounds of Pb, formation energies lay 0.12 eV per atom below measured enthalpies on average without the coupling, and 0.03 below with it.", "The hull is built from a list of measured and predicted phases of these elements, in the same method. Most of those were relaxed by a learned potential and then loosely by DFT, which in a few left the potential's cell as it was.", "In our tests the cohesive energies of 22 transition metals missed by 0.4 eV per atom on average, and a compound carries its elements' errors in proportion.", "Without spin–orbit coupling, which lowers free atoms of Tl, Pb, Bi and Po, the cohesive energy is too high.", "The density takes Tc's mass number as 98.", "The states at the Fermi level are averaged over about 0.1 eV.", "A label such as Na1 counts that element's sites, in the structure's order.", "The formation energy is relative to bcc Na, fcc Pb, hcp Tc and O₂ molecules.", "Our list of phases has no other structure of this formula, so none was compared.", "Technetium has no stable isotope, so this crystal is radioactive.", "Without a U, r²SCAN can turn an insulating oxide or halide with moments into a metal.", "r²SCAN can give a metal moments that are too large, or that the real one lacks, and can choose the wrong order."], "structure": {"cell": {"a": 5.92, "b": 10.613, "c": 5.725, "beta": 109.88}, "sites": [["Na", "2a", 0, 0, 0], ["Na", "4g", 0, 0.353, 0], ["Pb", "4h", 0, 0.1671, 0.5], ["Tc", "2d", 0, 0.5, 0.5], ["O", "4i", 0.2803, 0, 0.7043], ["O", "8j", 0.206, 0.3666, 0.7175]], "relaxed_in": "r²SCAN", "before_relaxation": {"source": "a calculated one from the Alexandria database", "space_group": "C2/m", "cell": {"a": 6.015, "b": 10.67, "c": 5.824, "beta": 109.72}, "sites": [["Na", "2a", 0, 0, 0], ["Na", "4g", 0, 0.3529, 0], ["Pb", "4h", 0, 0.1678, 0.5], ["Tc", "2d", 0, 0.5, 0.5], ["O", "4i", 0.2836, 0, 0.7039], ["O", "8j", 0.2059, 0.3652, 0.7158]]}}, "values": {"formation_energy_eV_per_atom": -1.504, "energy_above_hull_meV_per_atom": 105, "cohesive_energy_eV_per_atom": 4.18, "band_gap_eV": 0.0, "states_at_fermi_level_per_eV_per_atom": 0.14, "unenhanced_sommerfeld_coefficient_mJ_per_K2_per_mol_of_atoms": 0.34, "density_g_per_cm3": 6.65, "volume_Å3_per_atom": 14.1, "magnetic_order": "ferromagnetic", "kind_of_order_is_decided_in_this_method": true, "net_moment_μB_per_formula_unit": 2.0, "formation_energy_with_spin_orbit_eV_per_atom": -1.457, "band_gap_with_spin_orbit_eV": 0.0, "states_at_fermi_level_with_spin_orbit_per_eV_per_atom": 0.14, "dimensions_of_bonding": 3, "is_polar": false, "nearest_neighbours_Å": {"Tc–O": 2.0, "Na–O": 2.34, "Pb–O": 2.44}, "neighbours": {"Na1": "6 O (4 at 2.39 and 2 at 2.74 Å) [NaO₆ octahedron, uneven bonds, angles 72 to 108°]", "Na2": "6 O (4 at 2.34 and 2 at 3.03 Å) [NaO₆ octahedron, uneven bonds, angles 76 to 100°]", "Pb": "6 O (2 at 2.44, 2 at 2.49 and 2 at 2.55 Å)", "Tc": "6 O (4 at 2.00 and 2 at 2.02 Å) [TcO₆ octahedron]", "O1": "1 Tc at 2.02 Å, 3 Na (2 at 2.34 and 1 at 2.74 Å) and 2 Pb at 2.44 Å", "O2": "1 Tc at 2.00 Å, 3 Na (1 at 2.34, 1 at 2.39 and 1 at 3.03 Å) and 2 Pb at 2.49 and 2.55 Å"}, "shortest_distances_of_other_pairs_Å": {"Na–Na": 3.12, "Na–Tc": 3.26, "Na–Pb": 3.35, "Pb–Pb": 3.44, "Pb–Tc": 3.45}, "lowest_mixture_of_other_formulas": [{"formula": "Na4TcO5", "space_group": "P-1", "share_of_atoms": 0.417, "formation_energy_eV_per_atom": -1.772, "structure_is_by_analogy": true}, {"formula": "PbO", "space_group": "P4/nmm", "share_of_atoms": 0.333, "formation_energy_eV_per_atom": -1.248, "structure_is_from": "the Materials Project"}, {"formula": "Na2TcO3", "space_group": "C2/m", "share_of_atoms": 0.25, "formation_energy_eV_per_atom": -1.815, "structure_is_by_analogy": true}], "energy_above_that_mixture_meV_per_atom": 105}, "notes_on_the_results": {"notes": ["Through its 6 O, each Na shares edges with 6 Na, 4 Pb and 2 Tc, and corners with 4 Pb and 2 Tc. Through its 6 O, Pb shares edges with 6 Na, 3 Pb and 3 Tc, and corners with 6 Na. Through its 6 O, Tc shares edges with 6 Na and 6 Pb, and corners with 6 Na.", "Its Fermi level lies about 0.5 eV below a gap of about 0.5 eV, with 1 hole between them for every 12 atoms."]}, "run_times": {"relaxation_and_ground_state": ["The learned potential PET-MAD, first guess at the structure, which DFT may not use (12 atoms): 14 s on 4 vCPUs (AMD EPYC).", "r²SCAN single point, 5 runs (12 atoms): from 6 s (5×5×5 k-mesh, light settings) to 10 s (120 k-points, spin-polarised, light settings) on 4 vCPUs (AMD EPYC), summing to 41 s.", "r²SCAN single point, 13 runs (spin-polarised): from 4 s (12 atoms, 150 k-points, light settings) to 18 s (24 atoms, 324 k-points) on 16 vCPUs (AMD EPYC), summing to 1.8 min.", "r²SCAN relaxation (12 atoms, 240 k-points, spin-polarised, 7 steps): 13 s on 16 vCPUs (AMD EPYC).", "r²SCAN single point with band energies, 3 runs (12 atoms, 648 k-points, spin-polarised): from 12 s (bands at 17 k-points) to 22 s (bands at 20 k-points) on 16 vCPUs (AMD EPYC), summing to 51 s.", "r²SCAN single point with density of states (12 atoms, 5×5×5 k-mesh, 10×10×10 k-mesh for the density of states, spin-polarised): 9 s on 16 vCPUs (AMD EPYC).", "r²SCAN+SOC single point with density of states (12 atoms, 5×5×5 k-mesh, 10×10×10 k-mesh for the density of states): 28 s on 16 vCPUs (AMD EPYC).", "Together these used 59 vCPU-minutes."]}}